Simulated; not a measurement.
{"formula": "Ca2Ru7B8", "space_group": "P4_2/m", "property": "Mössbauer parameters", "of": {"nucleus": "99Ru"}, "method": {"name": "r²SCAN", "program": "dft", "known_error": "In our tests its isomer shifts missed 11 measured ones by 0.06 mm/s on average, of a range of 1.9."}, "notes": ["The parameters are for atoms at rest. Velocities are for the γ ray of 89.4 keV. The coupling is eQVzz, for the excited level's tabulated quadrupole moment Q of +231 mb (Stone, IAEA, INDC(NDS)-0833, 2021). A site's number counts its element's sites in the structure's order.", "The isomer shift is against Ru metal, from the density at the nucleus by a straight line that is fitted to the measured shifts of 11 sites. Four of those are complex ions, which we calculated in salts of our own choice. We haven't compared this nucleus's calculated couplings with measured ones."], "structure": {"cell": {"a": 6.401, "c": 10.034}, "sites": [["Ca", "4j", 0.1139, 0.2666, 0], ["Ru", "2e", 0, 0, 0.25], ["Ru", "4j", 0.4059, 0.7117, 0], ["Ru", "8k", 0.2049, 0.6064, 0.2559], ["B", "4h", 0.5, 0.5, 0.159], ["B", "4i", 0, 0.5, 0.4116], ["B", "8k", 0.1021, 0.2729, 0.3324]], "relaxed_in": "r²SCAN", "starting_structure": "a guess, made by putting other elements into another crystal's structure, and relaxing or resizing it with learned potentials"}, "values": {"sites": {"Ru1": {"isomer_shift_mm_per_s": 0.08, "quadrupole_coupling_mm_per_s": 0.73, "Vzz_1e21_V_per_m2": 9.36, "asymmetry": 0, "Vzz_axis": "along c"}, "Ru2": {"isomer_shift_mm_per_s": -0.23, "quadrupole_coupling_mm_per_s": 0.27, "Vzz_1e21_V_per_m2": 3.46, "asymmetry": 0.39, "Vzz_axis": "at right angles to c"}, "Ru3": {"isomer_shift_mm_per_s": -0.31, "quadrupole_coupling_mm_per_s": 0.35, "Vzz_1e21_V_per_m2": 4.56, "asymmetry": 0.15, "Vzz_axis": "at 75° to its shortest bond (to B)"}}, "mean_isomer_shift_mm_per_s": -0.23}, "ground_state": {"method": "r²SCAN", "program": "dft", "energy_above_hull_meV_per_atom": 0, "magnetic_order": "none"}, "notes_on_the_results": {"notes": ["By Löwdin's projections, Ru1's d orbitals hold 7.27 electrons, and dxy + dx²−y² − (dxz + dyz)/2 − dz² is −0.45, with z along the axis of Vzz; Ru2's d orbitals hold 7.20 electrons, and dxy + dx²−y² − (dxz + dyz)/2 − dz² is −0.40, with z along the axis of Vzz; Ru3's d orbitals hold 7.22 electrons, and dxy + dx²−y² − (dxz + dyz)/2 − dz² is −0.25, with z along the axis of Vzz. These counts move charge from anions to cations, so they compare only between sites with like neighbours, and to about 0.03 electron. A positive imbalance makes Vzz more positive, but uneven p orbitals, which aren't counted, often outweigh it."]}, "run_times": {"this_property": ["r²SCAN single point with electric field gradients, 2 runs (34 atoms): 11 s (128 k-points) and 30 s (256 k-points) on 16 vCPUs.", "r²SCAN single point (34 atoms, 216 k-points): 68 s on 16 vCPUs (Intel Xeon).", "Together these used 29 vCPU-minutes."]}}